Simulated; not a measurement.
{"formula": "La2NiO4", "space_group": "Cmce", "property": "quasiparticle band gap", "method": {"name": "G₀W₀ from r²SCAN, without phonons or spin–orbit coupling, but for the values that name the coupling", "program": "VASP 6.6.1", "known_error": "In our tests on 16 magnetic insulators of 3d metals, G₀W₀ from r²SCAN missed the measured gap, mostly an optical one, by 0.35 eV on average and by 1.1 at worst, and was usually too narrow."}, "notes": ["The d orbitals of Ni are filled as in the ground state, but neither r²SCAN nor G₀W₀ has a U.", "Excitations within a partly filled d shell can absorb light far below this gap.", "VASP gives the quasiparticle levels, in the ground state's magnetic order, and our own scripts extrapolate them in k-points and basis and interpolate them between k-points.", "Coordinates of k are in the reciprocal axes of the conventional cell.", "The remaining notes are on the crystal's structure and ground state.", "r²SCAN+U can choose the wrong magnetic order, or give one to a crystal that really has none."], "values": {"band_gap_eV": 3.01, "gap_type": "indirect", "valence_top_at": "zone-boundary point k = (0, 0, 0.5)", "conduction_bottom_at": "zone-boundary point k = (0, 1, 0)", "least_direct_gap_eV": 3.4, "least_direct_gap_at": "zone-boundary point k = (0, 1, 0)", "numerical_error_eV": 0.23, "band_gap_with_spin_orbit_eV": 3.0, "band_gap_in_r²SCAN_eV": 1.97, "quasiparticle_weight_at_valence_top": 0.72, "quasiparticle_weight_at_conduction_bottom": 0.8}, "measured": ["Measured: band gap 4.0 eV (charge-transfer gap from optical and X-ray absorption spectra).", "Measured: optical gap 4.0 eV (for charge-transfer excitations, at an unstated temperature)."], "structure": {"cell": {"a": 5.475, "b": 12.444, "c": 5.609}, "sites": [["La", "8f", 0, 0.1366, 0.4874], ["Ni", "4a", 0, 0, 0], ["O", "8e", 0.25, 0.4865, 0.25], ["O", "8f", 0, 0.1778, 0.0527]], "relaxed_in": "r²SCAN+U (U = 2.4 eV on Ni)", "starting_structure": "a measured one from the Crystallography Open Database"}, "ground_state": {"method": "r²SCAN+U", "program": "our DFT code", "energy_above_hull_meV_per_atom": 10, "band_gap_eV": 2.48, "magnetic_order": "antiferromagnetic"}, "notes_on_the_results": {"notes": ["By their charge within the atoms' spheres, the states at the top are 46% Ni d and 41% O p, and those at the bottom 28% La d and 13% La f. At the bottom, most of the charge lies between the spheres. At the k-points that were calculated, the lowest empty level with 35% or more of its charge in d orbitals lies 0.46 eV above the bottom. It has 79% in them, with most on Ni. In r²SCAN that margin is 0.25 eV. In these runs r²SCAN's own gap is 1.97 eV. The electrons' permittivity ε∞, in the RPA on r²SCAN's orbitals, is 5.2 on the finest mesh, and 4.8 on the one before. The quasiparticles' weights Z are 0.72 at the top and 0.80 at the bottom.", "Convergence: meshes of 4 and 8 k-points, with the screening and the empty bands cut off at 100 eV, put the two edge states 2.79 eV apart. Extrapolating the mesh changes that by +0.04 eV, and extrapolating the basis by +0.19 eV. These steps are numerical, and only their sum is G₀W₀'s gap. The basis's effect was found on a coarse mesh, with cutoffs of up to 400 eV, and carried to these states by a fit on their orbitals. The gap's numerical error is about ±0.23 eV, mostly from the basis.", "With spin–orbit coupling and the spins along c, the gap is 3.00 eV. The shifts are those of like states in self-consistent r²SCAN+U, at the edges' k-points and others near them in energy. That run has a U of 4 eV, starts from the collinear filling of the d orbitals, and tries no other."]}, "run_times": {"this_property": ["VASP, G₀W₀@r²SCAN quasiparticle energies with ground states in r²SCAN+U and r²SCAN, 2 runs (14 atoms, 496 bands, 100 eV screening cutoff, spin-polarised): 6.2 min (4 k-points) and 13 min (2×2×2 k-mesh) on 16 vCPUs (AMD EPYC).", "VASP, G₀W₀@r²SCAN quasiparticle energies with ground states in r²SCAN+U and r²SCAN, 2 runs (14 atoms, 4 k-points, spin-polarised): 37 min (1,888 bands, 260 eV screening cutoff) and 2.4 h (3,520 bands, 400 eV screening cutoff) on 32 vCPUs (AMD EPYC).", "VASP, r²SCAN+U band energies with and without spin–orbit coupling, including ground states in r²SCAN+U and r²SCAN (14 atoms, 4 k-points, spin-polarised): 10 min on 16 vCPUs (AMD EPYC).", "Together these used 104 vCPU-hours."]}}